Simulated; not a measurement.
{"formula": "C10H7F3O3", "space_group": "P-1", "property": "Bader charges", "method": {"name": "r²SCAN+rVV10, with Bader's analysis of the density", "program": "our DFT code", "known_error": "In our tests on over 100 crystals, our DFT code's and VASP's mean charges of an element differed by 0.01 e in the median, and by about 0.3 e at most, in perchlorates, where our DFT code's match a calculation with all the electrons."}, "notes": ["Sites are numbered by element in the order of the structure's list, and are given only where an element's atoms differ by 0.05 e or more.", "A Bader charge is not an oxidation state: in a salt it's usually smaller, and in an alloy it also counts how the atoms share the space.", "Our own script averages the atoms' charges, and gives any maximum of the density on a bond between two like atoms of a non-metal or metalloid to those atoms.", "The remaining notes are on the crystal's structure and ground state.", "In a crystal of molecules, the gap in r²SCAN+rVV10 was typically 35 to 45% narrower than by G₀W₀ in our tests."], "values": {"mean_charges_e": {"C": 0.44, "H": 0.17, "O": -1.18, "F": -0.68}, "charges_of_unlike_sites_e": {"C1": -0.04, "C2": 0.0, "C3": -0.01, "C4": 0.48, "C5": -0.04, "C6": -0.02, "C7": 1.01, "C8": 1.12, "C9": 0.0, "C10": 1.88, "H1": 0.09, "H2": 0.11, "H3": 0.08, "H4": 0.08, "H5": 0.09, "H6": 0.64, "H7": 0.09}, "mean_basin_volumes_Å3": {"C": 8.7, "H": 5.5, "O": 15.3, "F": 14.8}}, "structure": {"cell": {"a": 5.859, "b": 8.455, "c": 10.071, "alpha": 66.24, "beta": 78.2, "gamma": 78.21}, "sites": [["C", "2i", 0.0389, 0.2193, 0.3131], ["C", "2i", 0.0818, 0.2116, 0.8215], ["C", "2i", 0.0701, 0.2056, 0.0648], ["C", "2i", 0.1623, 0.7096, 0.9402], ["C", "2i", 0.1494, 0.7035, 0.1812], ["C", "2i", 0.1901, 0.1669, 0.9436], ["C", "2i", 0.1818, 0.1604, 0.1945], ["C", "2i", 0.2219, 0.773, 0.6859], ["C", "2i", 0.2721, 0.6638, 0.0628], ["C", "2i", 0.3695, 0.681, 0.5855], ["H", "2i", 0.0772, 0.3506, 0.2884], ["H", "2i", 0.0933, 0.1339, 0.4192], ["H", "2i", 0.1744, 0.1804, 0.7288], ["H", "2i", 0.2364, 0.6695, 0.276], ["H", "2i", 0.369, 0.1011, 0.9476], ["H", "2i", 0.4252, 0.9337, 0.675], ["H", "2i", 0.4526, 0.601, 0.0637], ["O", "2i", 0.2778, 0.9399, 0.6384], ["O", "2i", 0.2906, 0.6674, 0.8266], ["O", "2i", 0.3835, 0.0847, 0.2059], ["F", "2i", 0.3152, 0.7663, 0.449], ["F", "2i", 0.331, 0.5154, 0.6297], ["F", "2i", 0.3995, 0.3203, 0.4202]], "relaxed_in": "r²SCAN+rVV10", "starting_structure": "a measured one from the Crystallography Open Database"}, "ground_state": {"method": "r²SCAN+rVV10", "program": "our DFT code", "energy_above_hull_meV_per_atom": 261, "magnetic_order": "none"}, "notes_on_the_results": {"notes": ["The basins leave out 2% of the cell, where the density is under 0.001 electrons per bohr³."]}, "run_times": {"this_property": ["Our DFT code, r²SCAN+rVV10 single point with Bader charges (46 atoms, 96 k-points): 36 s on 16 vCPUs (AMD EPYC)."]}}